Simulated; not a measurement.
{"formula": "AgCuS", "space_group": "Pnma", "property": "point defect", "of": {"defect": "Cu on Ag's site"}, "method": {"name": "HSE06 supercell at one k-point, with the atoms held where r²SCAN left them after a search in PBEsol, and corrected for its size", "program": "VASP 6.6.1, with our DFT code for the band gap and the permittivities, and pydefect 0.10.1 for the correction"}, "notes": ["Where Cu has a partly filled d or f shell, its levels are less sure, since its structures and spins come from semilocal functionals, and a hybrid too can misplace such a shell.", "An electron that might trap itself beside it wasn't sought. Only the nearest neighbours are listed, so longer bonds may be left out.", "The remaining notes are on the crystal's structure and ground state.", "A measured crystal that otherwise matches it is reported with a distortion to a lower symmetry, which the calculated one lacks.", "r²SCAN puts Cu's and Ag's filled d levels too high, so such a compound's gap is typically 0.6 to 1.1 eV too narrow, and can close."], "values": {"host_band_gap_eV": 1.22, "stable_charges": [0], "transition_levels": []}, "structure": {"cell": {"a": 8.156, "b": 3.98, "c": 6.577}, "sites": [["Ag", "4c", 0.0127, 0.25, 0.1787], ["Cu", "4c", 0.24, 0.25, 0.8015], ["S", "4c", 0.2268, 0.25, 0.4519]], "relaxed_in": "r²SCAN", "starting_structure": "a measured one from the Crystallography Open Database"}, "ground_state": {"method": "r²SCAN", "program": "our DFT code", "energy_above_hull_meV_per_atom": 17, "magnetic_order": "none"}, "notes_on_the_results": {"notes": ["Charges from +2 to −2 were calculated, in a supercell of 48 atoms whose images lie 10.3 Å apart. There, at one mean-value k-point, away from Γ, VASP relaxed 17 defect structures with PBEsol, and then, with r²SCAN, the best at each charge that the defect held. A relaxation stops, often at its first step in the second functional, once it is predicted to gain under 4 meV more in the first or 8 meV in the second, and that gain is counted. One that runs out of steps may have up to 50 meV left. The size correction (after Kumagai and Oba) uses a static permittivity of 12 to 22 by axis. Of two sites it is on the one that is lowest at a charge of 0, by 0.00 eV in PBEsol. Its other charges were started only there, and on another site its levels may differ.", "VASP then ran HSE06 on two of the defect's structures and on the perfect cell, with the atoms held. Those are the states that were stable in r²SCAN or might become so, with any other spin that lay lowest in PBEsol but that neither of the two could hold, and the hybrid hasn't tested any other charge. The valence-band top is the perfect cell's highest level, moved by r²SCAN's step from its k-point to the true top, and the gap of 1.2 eV is HSE06's by our DFT code.", "The defect is neutral at every Fermi level, with no level found in the gap. No positive state was found to be stable in the gap. No negative state was found to be stable in the gap (though the crossing (0/−2) lies only 0.27 eV inside the conduction band).", "Counting from the valence-band top, the study from r²SCAN's energies, in the same gap, has no level in the gap.", "At a charge of 0, it has 2 S at 2.21 Å and 4 Cu at 2.70 to 2.96 Å, where Ag had 2 S at 2.50 Å and 4 Cu at 2.87 to 2.95 Å, and lies 0.3 Å off the site.", "The remaining notes are on the crystal's structure and ground state.", "The crystal's relaxation began in space group Pmc2_1 with 12 atoms in the primitive cell, and ended within 0.03 Å of the higher symmetry of space group Pnma."], "on_the_method": {"known_error": "This sort of defect wasn't checked systematically, but donors' levels deeper than 0.1 eV were 0.3 eV from measured ones on average, and anion vacancies' 0.5 eV."}}, "run_times": {"this_property": ["Our DFT code, r²SCAN single point, 2 runs (12 atoms): 11 s (54 k-points) and 27 s (200 k-points) on 4 vCPUs (AMD EPYC).", "Our DFT code, HSE06 single point with band energies (12 atoms, 72 k-points, bands at 2 k-points): 1.9 min on 16 vCPUs (AMD EPYC).", "Our DFT code, r²SCAN single point with band energies (12 atoms, 108 k-points, bands at 4 k-points): 17 s on 4 vCPUs (AMD EPYC).", "Our DFT code, r²SCAN DFPT Γ-point phonons, permittivity and Born charges with their ground state (12 atoms, 200 k-points, further k-points of its own for the field's response): 2.9 min on 16 vCPUs (AMD EPYC).", "pydefect, finite-size charge corrections, 15 runs: 2 to 3 s each on 4 vCPUs, summing to 33 s.", "Its runs, timed or not, include those on the perfect crystal, and the semilocal search for the defect's structures."]}}